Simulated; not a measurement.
{"conductor": "NiAl (CsCl type)", "grain_boundary": "asymmetric 52.2° boundary (3 -4 0)/(2 -11 10) (Σ75)", "guest": "O", "series": ["One O atom in each repeat of the asymmetric 52.2° boundary (3 -4 0)/(2 -11 10) (Σ75) of NiAl (CsCl type)"], "method_of_the_energies": "Plane-wave PAW DFT in our DFT code, at 0 K, without vibrations or spin–orbit coupling. The periodic cell has 312 atoms, and two boundaries about 15 Å apart, which an inversion makes alike. r²SCAN relaxed its atoms (to 0.015 eV/Å, on a coarser mesh, and without the program's test for saddles) and its third vector. The energies are single points on a mesh of 18 k-points in the whole zone, in a single layer along the normal, with a Gaussian smearing of 0.15 eV extrapolated to none, and with the search for lower electronic states on. Those in PBEsol and RPBE are on r²SCAN's structures, scaled evenly to each method's own bulk volume. The plane waves fade out smoothly around 540 eV in r²SCAN, 510 eV in PBEsol and 510 eV in RPBE. The segregation energy is the cost of moving the guest to the boundary from the perfect crystal, so a negative one favours the boundary. In the perfect crystal the guest is taken as an added atom, and has the lowest of 1 form that r²SCAN relaxed, in holes that a learned potential proposed. That cell is fixed, and has 144 sites and 84 k-points. Any of the host's formula units that are gained or lost count at the bulk's energy. The clean boundary has the same cutoffs and k-points.", "method_of_the_resistance": "Landauer transmission at zero bias between two semi-infinite perfect crystals, from plane-wave PAW DFT in our DFT code, in r²SCAN, PBEsol and LAK (the meta-GGA of Lebeda, Aschebrock and Kümmel), all on one structure. The junction's potential comes from a slab of 471 atoms, with about 15 Å or more of each crystal, k-points that span 38 Å or more, a Gaussian smearing of 0.1 eV and no search for lower electronic states. Each crystal's potential comes from a bulk run of its own. The plane waves fade out smoothly around 540 eV in r²SCAN, 510 eV in PBEsol and 570 eV in LAK. The conductance per area, G, is averaged over the electrons' energies at 300 K, with the atoms at rest, and is summed over 50 inequivalent k-points in r²SCAN, on a fixed mesh of 12×8. With G₁ and G₂ the perfect crystals' ballistic conductances, the specific resistance is 1/G − (1/G₁ + 1/G₂)/2, a formula that takes the arriving electrons' directions to be randomised. 1 fΩ m² is 10⁻¹⁵ Ω m². The junction is one boundary of the periodic cell, cut midway to the next on each side, and not relaxed again. The program's second, refined self-consistent run was left out.", "structure_found_by": "The clean boundary is the lowest that r²SCAN relaxed after a search on learned potentials. The learned potential PET-MAD relaxed one O atom in each of 209 of the boundary's holes, which gave 141 unlike sites that lie within 4 Å of its plane and beside a disturbed atom. This series takes that potential's three lowest, and others spread evenly over its ranks. This one was number 45 from the lowest, and r²SCAN relaxed it, with no annealing. The guests repeat with the cell.", "tests": "For three lone O and C atoms at such boundaries in Ru and Cu, finer meshes at the boundary changed the segregation energy by at most 0.025 eV (2.5%). A finer sum over k-points, with 15 Å of each crystal in place of 11, changed the added resistance by at most 3% of itself. Thicker grains weren't tested with a guest. Without one, grains about 1.7 times as thick changed the resistance by 7% in MoSi2, by 4% in Cu and by under 2% in seven other conductors. On 15 ordered grain boundaries in 11 conductors, 25 Å of each crystal in the slab changed the resistance by at most 0.5%. As a second code, SIESTA with TBtrans repeated 21 of our smaller general boundaries and faults in PBEsol, on the same structures and by the same formula. Of those, 9 had guests, and all were drawn at random. Our DFT code's whole resistance differed from SIESTA's by a median 0.9%, and by at most 19%.", "lab_check": "We found no usable measurement of what a known amount of an impurity adds to a boundary's resistance. On elemental metals' clean boundaries this method missed its lab check, as in earlier studies, since real polycrystals resisted up to several times as much. These energies haven't been compared with measurements.", "geometry": {"chosen": "At random, from the boundaries with unlike planes on the two sides that fit a small periodic cell, are turned by over 15° and lie over 10° from a symmetric one, leaving out those near Σ3 to Σ11. It stands for a general boundary, but isn't a draw from a real film's.", "lower grain": {"plane": "(3 -4 0)", "along_x": "[0 0 -1]"}, "upper grain": {"plane": "(2 -11 10)", "along_x": "[-1 -2 -2]"}, "disorientation_deg": 52.2, "that_smallest_equivalent_rotation's_axis_from_the_boundary's_normal_deg": 90, "sigma": 75, "largest_strain_of_either_grain_in_the_plane_percent": 0.0, "r²SCAN_lattice_constants_A": [2.864, 2.864, 2.864]}, "doubts": ["Some of these results are doubtful; see the notes after them."], "guests_per_nm2": 0.81, "resistance": {"r²SCAN": {"specific_resistance_fOhm_m2": 0.789, "conductance_per_fOhm_m2": 0.5683, "perfect_crystal's_ballistic_conductance_per_fOhm_m2": {"lower grain": 1.03, "upper grain": 1.04}, "percent_of_channels_reflected": {"lower grain": 44.6, "upper grain": 45.1}, "percent_that_must_reflect_for_want_of_a_channel_at_the_same_wavevector_of_this_cell": {"lower grain": 4.0, "upper grain": 4.0}, "change_in_the_resistance_on_every_other_k_point_percent": 0.6}, "PBEsol": {"specific_resistance_fOhm_m2": 0.755, "conductance_per_fOhm_m2": 0.5807, "perfect_crystal's_ballistic_conductance_per_fOhm_m2": {"lower grain": 1.03, "upper grain": 1.04}, "percent_of_channels_reflected": {"lower grain": 43.6, "upper grain": 44.0}, "percent_that_must_reflect_for_want_of_a_channel_at_the_same_wavevector_of_this_cell": {"lower grain": 3.0, "upper grain": 4.0}, "change_in_the_resistance_on_every_other_k_point_percent": 0.6}, "LAK": {"specific_resistance_fOhm_m2": 0.844, "conductance_per_fOhm_m2": 0.551, "perfect_crystal's_ballistic_conductance_per_fOhm_m2": {"lower grain": 1.02, "upper grain": 1.04}, "percent_of_channels_reflected": {"lower grain": 46.2, "upper grain": 46.8}, "percent_that_must_reflect_for_want_of_a_channel_at_the_same_wavevector_of_this_cell": {"lower grain": 4.0, "upper grain": 5.0}, "change_in_the_resistance_on_every_other_k_point_percent": 0.7}}, "its_range_across_methods_as_percent_of_their_mean": 11.1, "resistivity_that_one_such_boundary_across_a_line_every_10_nm_would_add_uOhm_cm": {"r²SCAN": 7.89, "PBEsol": 7.55, "LAK": 8.44}, "the_clean_boundary": {"r²SCAN_energy_J_m2": 1.31, "specific_resistance_fOhm_m2": {"r²SCAN": 0.723, "PBEsol": 0.689, "LAK": 0.778}}, "added_resistance": {"fOhm_m2": {"r²SCAN": 0.067, "PBEsol": 0.066, "LAK": 0.066}, "as_percent_of_the_clean": {"r²SCAN": 9.2, "PBEsol": 9.6, "LAK": 8.5}, "agreement": "Every method has the resistance rise.", "fOhm_m2_on_every_other_k_point": {"r²SCAN": 0.068, "PBEsol": 0.069, "LAK": 0.066}}, "the_boundary": {"about": "In r²SCAN, against the perfect crystal with as many atoms. An atom is disturbed if its dozen or so nearest neighbours lie, as a root mean square, over 0.25 Å from their places on either side, where one of the wrong element counts as missing. Those counts, the distances and the holes are of the host's atoms alone. A guest's neighbours reach to 1.25 times its shortest bond to another element, allowing for the atoms' sizes.", "guests": [{"height_over_the_boundary's_plane_A": 1.7, "neighbours_A": [["Al", 1.74], ["Al", 1.74], ["Ni", 1.98], ["Ni", 2.03]], "Voronoi_volume_A3": 10.1}], "the_guest_in_the_bulk": {"sort": "an added atom", "neighbours_A": [["Al", 1.76], ["Al", 1.77], ["Ni", 1.92], ["Ni", 1.93]], "Voronoi_volume_A3": 8.4}, "farthest_that_a_host_atom_moved_A": 0.43, "with_the_guests": {"repeat's_area_A2": 123.0, "excess_volume_A3_per_A2": 0.35, "disturbed_atoms_per_nm2": 48.0, "thickness_of_their_layer_A": 7.9, "change_in_pairs_within_2.67_A_per_nm2": {"Al–Al": 8.1, "Al–Ni": -34.1, "Ni–Ni": 16.3}, "shortest_distances_A": {"Al–Al": {"here": 2.6, "in_the_bulk": 2.86}, "Al–Ni": {"here": 2.28, "in_the_bulk": 2.48}, "Ni–Ni": {"here": 2.39, "in_the_bulk": 2.86}}, "roomiest_hole's_distance_to_its_atoms_A": {"here": 2.14, "in_the_bulk": 1.6}}, "clean": {"repeat's_area_A2": 123.0, "excess_volume_A3_per_A2": 0.29, "disturbed_atoms_per_nm2": 44.7, "thickness_of_their_layer_A": 6.8, "change_in_pairs_within_2.67_A_per_nm2": {"Al–Al": 7.3, "Al–Ni": -33.3, "Ni–Ni": 17.1}, "shortest_distances_A": {"Al–Al": {"here": 2.61, "in_the_bulk": 2.86}, "Al–Ni": {"here": 2.27, "in_the_bulk": 2.48}, "Ni–Ni": {"here": 2.38, "in_the_bulk": 2.86}}, "roomiest_hole's_distance_to_its_atoms_A": {"here": 2.08, "in_the_bulk": 1.6}}}, "structure": {"repeat_in_the_plane_A": [[8.5913, 0.0, 0.0], [-2.8638, 14.3188, 0.0]], "lower_crystal": {"fills_the_heights_below_A": -0.143, "vectors_A": [[-2.8638, 0.0, 0.0], [0.0, -14.3188, 0.0], [0.0, -4.0093, 0.5728]], "atoms_A": [["Ni", 4.296, 12.314, 0.286], ["Al", 2.864, 14.319, 0.0]]}, "atoms_between_A": [["Al", 5.728, -0.006, -0.002], ["Al", 0.0, 0.0, 0.0], ["Al", 2.864, 0.006, 0.002], ["Ni", 1.433, 12.306, 0.15], ["Ni", 4.302, 12.297, 0.157], ["Ni", -1.427, 12.326, 0.158], ["Al", -0.007, 10.302, 0.438], ["Al", 5.735, 10.298, 0.448], ["Al", 2.88, 10.294, 0.461], ["Ni", 1.415, 8.288, 0.83], ["Ni", 4.308, 8.289, 0.836], ["Ni", -1.428, 8.278, 0.841], ["Al", -0.013, 6.292, 1.165], ["Al", 2.848, 6.305, 1.168], ["Al", 5.735, 6.299, 1.183], ["Ni", 4.265, 4.324, 1.521], ["Ni", 7.173, 4.3, 1.545], ["Ni", 1.427, 4.299, 1.576], ["Al", -0.016, 2.294, 1.836], ["Al", 2.876, 2.304, 1.843], ["Al", 5.731, 2.303, 1.846], ["Ni", 4.312, 0.293, 2.051], ["Ni", 7.164, 0.289, 2.062], ["Ni", 1.437, 0.311, 2.064], ["Al", 2.872, 12.585, 2.165], ["Al", 5.758, 12.595, 2.181], ["Al", 0.0, 12.607, 2.184], ["Ni", 1.399, 10.587, 2.402], ["Ni", -1.416, 10.577, 2.416], ["Ni", 4.34, 10.56, 2.43], ["Al", 2.836, 8.597, 2.803], ["Al", -0.024, 8.592, 2.837], ["Al", 5.764, 8.574, 2.84], ["Ni", 1.38, 6.624, 3.15], ["Ni", 4.271, 6.607, 3.158], ["Ni", 7.185, 6.571, 3.211], ["Al", 5.671, 4.597, 3.463], ["Al", 0.033, 4.575, 3.567], ["Al", 2.812, 4.594, 3.585], ["Ni", 1.413, 2.536, 3.83], ["Ni", 4.325, 2.618, 3.9], ["Ni", 7.172, 2.605, 3.917], ["Al", 2.905, 0.601, 4.095], ["Al", 5.757, 0.608, 4.102], ["Al", -0.017, 0.594, 4.113], ["Ni", 4.328, 12.853, 4.124], ["Ni", 1.446, 12.897, 4.162], ["Ni", -1.389, 12.931, 4.223], ["Al", 2.854, 10.839, 4.33], ["Al", 0.006, 10.89, 4.414], ["Al", 5.816, 10.855, 4.415], ["Ni", 4.3, 8.873, 4.775], ["Ni", 1.327, 8.846, 4.867], ["Ni", -1.344, 8.867, 4.952], ["Al", 2.813, 6.95, 5.074], ["Al", 5.706, 6.936, 5.163], ["Al", -0.025, 6.772, 5.281], ["Ni", 7.014, 4.85, 5.336], ["Ni", 4.281, 4.89, 5.511], ["Al", 2.901, 2.808, 5.833], ["Al", 5.783, 2.878, 5.997], ["Al", 0.024, 3.0, 6.001], ["Al", 2.945, 13.086, 6.09], ["Ni", 1.407, 0.906, 6.097], ["Al", 5.708, 13.108, 6.156], ["Ni", 4.287, 11.082, 6.188], ["Ni", 4.418, 0.858, 6.22], ["Ni", 1.525, 11.084, 6.239], ["Al", 0.101, 13.194, 6.252], ["Ni", 7.189, 0.845, 6.26], ["Ni", -1.339, 11.215, 6.375], ["Al", 2.857, 9.128, 6.789], ["Al", 5.636, 9.074, 6.826], ["Al", 2.118, 5.156, 6.842], ["Ni", 3.879, 6.924, 7.185], ["Ni", 1.246, 7.405, 7.248], ["Ni", -0.189, 5.217, 7.27], ["Al", 5.848, 5.505, 7.327], ["Ni", -1.283, 7.51, 7.337], ["Al", 0.034, 9.579, 7.44], ["Ni", 1.621, 3.005, 7.922], ["Al", 3.127, 11.366, 8.196], ["Ni", 5.574, 10.931, 8.209], ["Ni", 0.728, 12.0, 8.302], ["Ni", 4.55, 13.343, 8.303], ["Al", 0.301, 0.981, 8.315], ["Al", 4.266, 2.145, 8.322], ["Ni", 2.733, 0.367, 8.354], ["Al", -1.528, 12.708, 8.366], ["Al", 2.226, 14.0, 8.421], ["Ni", 6.587, 1.665, 8.689], ["Al", -0.459, 3.604, 8.955], ["O", 4.005, 3.703, 9.041], ["Al", 3.513, 5.368, 9.083], ["Ni", 1.188, 5.693, 9.218], ["Al", 2.581, 7.814, 9.297], ["Ni", 5.887, 4.263, 9.312], ["Ni", 5.141, 7.052, 9.342], ["Al", -1.188, 6.239, 9.357], ["Al", 6.384, 9.068, 9.53], ["Ni", 0.141, 8.27, 9.54], ["Ni", 3.927, 9.758, 9.839], ["Al", 1.417, 10.342, 9.919], ["Ni", -0.977, 11.066, 10.055], ["Al", 5.194, 11.848, 10.257], ["Ni", 2.76, 12.444, 10.278], ["Al", 0.395, 13.141, 10.335], ["Ni", -1.977, 13.874, 10.389], ["Al", 7.102, 0.11, 10.505], ["Ni", 4.704, 0.808, 10.528], ["Al", 2.384, 1.478, 10.53], ["Ni", 0.065, 2.06, 10.742], ["Al", 6.29, 2.634, 10.955], ["Al", 1.507, 4.085, 10.979], ["Ni", 3.927, 3.426, 11.05], ["Ni", -0.879, 4.662, 11.179], ["Ni", 2.932, 6.092, 11.274], ["Al", 5.355, 5.491, 11.292], ["Al", 0.584, 6.721, 11.396], ["Ni", 6.808, 7.455, 11.429], ["Al", 4.413, 8.086, 11.541], ["Ni", 2.03, 8.711, 11.593], ["Al", -0.39, 9.419, 11.751], ["Ni", 5.804, 10.111, 11.862], ["Al", 3.368, 10.774, 12.02], ["Ni", 0.958, 11.475, 12.09], ["Al", -1.433, 12.167, 12.202], ["Ni", 4.75, 12.834, 12.384], ["Al", 2.371, 13.486, 12.428], ["Ni", 0.003, 14.187, 12.474], ["Al", 0.493, 0.489, 12.607], ["Ni", 1.966, 2.48, 12.78], ["Ni", 6.712, 1.103, 12.781], ["Al", 4.335, 1.809, 12.792], ["Al", -0.422, 3.101, 12.98], ["Ni", 5.778, 3.804, 13.067], ["Al", 3.392, 4.486, 13.142], ["Ni", 0.984, 5.104, 13.21], ["Al", 7.222, 5.816, 13.318], ["Ni", 4.828, 6.494, 13.43], ["Al", 2.453, 7.137, 13.478], ["Ni", 0.068, 7.812, 13.543], ["Al", 6.278, 8.487, 13.663], ["Ni", 3.897, 9.137, 13.785], ["Al", 1.501, 9.81, 13.85], ["Ni", -0.894, 10.516, 13.942], ["Al", 5.295, 11.159, 14.102], ["Ni", 2.888, 11.829, 14.228], ["Al", 0.507, 12.527, 14.298], ["Ni", -1.884, 13.18, 14.414], ["Al", 4.323, 13.829, 14.57], ["Ni", 4.807, 0.206, 14.626], ["Al", 2.423, 0.872, 14.68], ["Ni", 0.039, 1.512, 14.803], ["Al", 6.246, 2.2, 14.915], ["Ni", 3.87, 2.87, 14.97], ["Al", 1.487, 3.515, 15.038], ["Ni", 7.69, 4.195, 15.147]], "upper_crystal": {"fills_the_heights_above_A": 15.194, "vectors_A": [[-8.5913, 0.0, 0.0], [2.8638, -14.3188, 0.0], [3.8184, 1.3364, 0.1909]], "atoms_A": [["Ni", -0.901, 4.195, 15.147], ["Al", -3.287, 4.864, 15.242]]}}, "notes_on_the_results": {"doubts": ["The segregation energy counts from the guest as an added atom in the bulk. ", "In r²SCAN, PBEsol and LAK: a crystal's potential in the slab strays from its bulk's by over 0.15 eV somewhere, so the slab may be too short."]}, "run_times": ["relaxations of the guest in the boundary's holes, on the learned potential PET-MAD (312 atoms): 1,050 s on 32 vCPUs (Intel Xeon).", "r²SCAN relaxation of the boundary with its guest, in our DFT code (312 atoms): 661 s on 16 vCPUs (Intel Xeon).", "r²SCAN single points of the grains' perfect crystals, in our DFT code, 2 runs (2 atoms): 10 to 21 s each on one H200.", "r²SCAN relaxation of the clean boundary, in our DFT code (310 atoms): 15 s on one H200.", "relaxations of the guest in the perfect crystal's holes, on the learned potential PET-MAD (145 atoms): 73 s on 32 vCPUs (AMD EPYC).", "r²SCAN relaxation of the guest in the perfect crystal, in our DFT code (145 atoms): 14 s on one H200.", "r²SCAN single point of the perfect supercell, in our DFT code, 2 runs (144 atoms): 7 to 56 s each on one H200.", "r²SCAN single point of the guest in the perfect crystal, in our DFT code (145 atoms): 77 s on one H200.", "PBEsol relaxation of the bulk, in our DFT code (2 atoms): 6 s on 16 vCPUs (AMD EPYC).", "PBEsol single point of the guest in the perfect crystal, in our DFT code (145 atoms): 37 s on one H200.", "PBEsol single point of the perfect supercell, in our DFT code (144 atoms): 54 s on one H200.", "RPBE relaxation of the bulk, in our DFT code (2 atoms): 6 s on 16 vCPUs (AMD EPYC).", "RPBE single point of the guest in the perfect crystal, in our DFT code (145 atoms): 45 s on one H200.", "RPBE single point of the perfect supercell, in our DFT code (144 atoms): 29 s on one H200.", "r²SCAN single point of the bicrystal with its guests, in our DFT code (312 atoms): 1,538 s on 32 vCPUs (AMD EPYC).", "PBEsol single point of the bicrystal with its guests, in our DFT code (312 atoms): 509 s on 32 vCPUs (AMD EPYC).", "PBEsol single points of the grains' perfect crystals, in our DFT code (2 atoms): 18 s on one H200.", "RPBE single point of the bicrystal with its guests, in our DFT code (312 atoms): 970 s on 32 vCPUs (AMD EPYC).", "RPBE single points of the grains' perfect crystals, in our DFT code (2 atoms): 11 s on one H200.", "r²SCAN single point of the bicrystal, in our DFT code (310 atoms): 71 s on one H200.", "PBEsol single point of the bicrystal, in our DFT code (310 atoms): 29 s on one H200.", "RPBE single point of the bicrystal, in our DFT code (310 atoms): 30 s on one H200.", "r²SCAN transmission in our DFT code (471 atoms): 417 s on one H100.", "PBEsol transmission in our DFT code (471 atoms): 329 s on one H100.", "LAK transmission in our DFT code (471 atoms): 771 s on one H100.", "r²SCAN transmission in our DFT code (470 atoms): 350 s on one H200.", "PBEsol transmission in our DFT code (470 atoms): 267 s on one H200.", "LAK transmission in our DFT code (470 atoms): 378 s on one H200.", "r²SCAN relaxation of the boundary with its guests taken out again, in our DFT code (310 atoms): 625 s on 16 vCPUs (AMD EPYC 9755)."]}